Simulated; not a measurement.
{"formula": "LiCeF5", "space_group": "I4_1/a", "property": "elastic stiffness", "method": {"name": "r²SCAN, from the stresses under strains of about 1% with the atoms relaxed, at 0 K", "program": "dft", "known_error": "In our tests of r²SCAN on semiconductors and insulators without moments, the bulk modulus was typically 6% from the measured one (167 crystals), and the shear modulus 4%, mostly too high (57)."}, "notes": ["The constants are the independent ones, in Voigt's notation, with x along a and y in the plane of a and b.", "The first three moduli are a polycrystal's, as Hill's means of Reuss's and Voigt's bounds, and they give the sound speeds and the Debye temperature. The hydrostatic bulk modulus is a single crystal's, in the limit of zero pressure. The minimum conductivity is Cahill's estimate of what vibrations alone would carry in the same solid fully disordered, at high temperature, and isn't the crystal's.", "An elastically stable crystal can still have unstable vibrations.", "The remaining notes are on the crystal's structure and ground state.", "The gap of a halide in r²SCAN is typically 25 to 35% too narrow, by our tests."], "values": {"bulk_modulus_GPa": 56.7, "shear_modulus_GPa": 32.9, "young_modulus_GPa": 82.8, "poisson_ratio": 0.26, "elastically_stable": true, "elastic_constants_GPa": {"C11": 79.2, "C12": 52.5, "C13": 38.7, "C33": 92.7, "C44": 45.6, "C66": 54.4, "C16": -1.0}, "density_g_per_cm3": 4.54, "hydrostatic_bulk_modulus_GPa": 56.7, "bulk_modulus_bounds_GPa": [56.7, 56.7], "shear_modulus_bounds_GPa": [28.7, 37.2], "universal_anisotropy_index": 1.5, "bulk_over_shear_modulus": 1.72, "young_moduli_along_x_y_z_GPa": [42.0, 42.0, 70.0], "linear_compressibilities_along_x_y_z_per_TPa": [5.86, 5.86, 5.89], "longitudinal_sound_speed_km_per_s": 4.71, "transverse_sound_speed_km_per_s": 2.69, "mean_sound_speed_km_per_s": 2.99, "debye_temperature_K": 382, "minimum_lattice_thermal_conductivity_W_per_m_K": 1.0}, "structure": {"origin_choice": 2, "cell": {"a": 14.736, "c": 6.524}, "sites": [["Li", "16f", 0.0719, 0.1662, 0.2683], ["Ce", "16f", 0.0626, 0.0559, 0.7445], ["F", "16f", 0.0357, 0.0516, 0.3685], ["F", "16f", 0.0488, 0.1659, 0.9807], ["F", "16f", 0.0675, 0.3592, 0.6791], ["F", "16f", 0.0764, 0.4596, 0.0037], ["F", "16f", 0.1577, 0.4563, 0.3949]], "relaxed_in": "r²SCAN", "starting_structure": "a calculated one from the Materials Project"}, "ground_state": {"method": "r²SCAN", "program": "dft", "energy_above_hull_meV_per_atom": 0, "magnetic_order": "none"}, "run_times": {"this_property": ["r²SCAN relaxation in a fixed cell for the elastic constants, 5 runs (56 atoms, 24 k-points): from 41 s (1 step) to 2.5 min (7 steps) on 16 vCPUs (Intel Xeon), summing to 7.0 min."]}}